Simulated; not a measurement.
{"formula": "Ca2GeO4", "space_group": "Pnma", "property": "electric field gradients and quadrupole couplings", "method": {"name": "r²SCAN", "program": "dft", "known_error": "In our tests on 74 crystals, 83 quadrupole couplings of various elements lay typically 10% from the measured ones, and within 25% four times in five, though small ones can be far off."}, "notes": ["The gradients are for atoms at rest. Vzz is the tensor's principal value of largest size. A coupling is the size of eQVzz/h, for the isotope's tabulated quadrupole moment Q (Stone, IAEA, INDC(NDS)-0833, 2021). A site's number counts its element's sites in the structure's order.", "The remaining notes are on the crystal's structure and ground state.", "The gap in r²SCAN is typically 20 to 30% too narrow, by our tests."], "caution": "Some of these results are doubtful; see the notes after them.", "values": {"sites": {"Ca1": {"Vzz_1e21_V_per_m2": 3.45, "asymmetry": 0.87, "isotope": "43Ca", "quadrupole_coupling_size_MHz": 3.41, "highest_NQR_line_MHz": 0.67}, "Ca2": {"Vzz_1e21_V_per_m2": 2.69, "asymmetry": 0.04, "isotope": "43Ca", "quadrupole_coupling_size_MHz": 2.66, "highest_NQR_line_MHz": 0.569}, "Ge": {"Vzz_1e21_V_per_m2": -4.07, "asymmetry": 0.71, "isotope": "73Ge", "quadrupole_coupling_size_MHz": 19.3, "highest_NQR_line_MHz": 3.08}, "O1": {"Vzz_1e21_V_per_m2": 8.41, "asymmetry": 0.06, "Vzz_axis": "towards a neighbouring Ge", "isotope": "17O", "quadrupole_coupling_size_MHz": 5.21, "highest_NQR_line_MHz": 1.56}, "O2": {"Vzz_1e21_V_per_m2": 9.18, "asymmetry": 0.14, "Vzz_axis": "along c (towards a neighbouring Ge)", "isotope": "17O", "quadrupole_coupling_size_MHz": 5.68, "highest_NQR_line_MHz": 1.7}, "O3": {"Vzz_1e21_V_per_m2": 8.54, "asymmetry": 0.06, "Vzz_axis": "towards a neighbouring Ge", "isotope": "17O", "quadrupole_coupling_size_MHz": 5.29, "highest_NQR_line_MHz": 1.59}}}, "structure": {"cell": {"a": 11.388, "b": 6.777, "c": 5.238}, "sites": [["Ca", "4a", 0, 0, 0], ["Ca", "4c", 0.2204, 0.25, 0.4923], ["Ge", "4c", 0.4039, 0.25, 0.9303], ["O", "4c", 0.0462, 0.25, 0.7125], ["O", "4c", 0.4072, 0.25, 0.2633], ["O", "8d", 0.1637, 0.5438, 0.2837]], "relaxed_in": "r²SCAN", "starting_structure": "a measured one from the Crystallography Open Database"}, "ground_state": {"method": "r²SCAN", "program": "dft", "energy_above_hull_meV_per_atom": 0, "magnetic_order": "none"}, "notes_on_the_results": {"notes": ["By Löwdin's projections, O1's p orbital along the axis of Vzz holds 1.56 electrons, and the two across it 1.76 each on average; O2's p orbital along the axis of Vzz holds 1.54 electrons, and the two across it 1.77 each on average; O3's p orbital along the axis of Vzz holds 1.56 electrons, and the two across it 1.76 each on average. These counts move charge from anions to cations, so they compare only between sites with like neighbours, and to about 0.03 electron. They can explain a change of tens of percent in a gradient, but no smaller one.", "Where the asymmetry is near 1, Vzz's sign and axis say little.", "The remaining notes are on the crystal's structure and ground state.", "Learned potentials relaxed some other structures of this formula and put them higher, and DFT didn't calculate them, so one may still be lower."]}, "run_times": {"this_property": ["r²SCAN single point with electric field gradients (28 atoms, 108 k-points): 5 s on 16 vCPUs (AMD EPYC).", "r²SCAN single point (28 atoms, 108 k-points): 9 s on 16 vCPUs (AMD EPYC).", "Together these used 3.7 vCPU-minutes."]}}